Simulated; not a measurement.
{"formula": "CaAgVO4", "space_group": "Pnma", "property": "large polarons", "method": {"name": "r²SCAN, by Fröhlich's model and Feynman's solution of it, from the band masses, the Born charges and the vibrations at Γ", "program": "dft", "known_error": "In our tests on six simple semiconductors and halides, the electrons' coupling lay within 20% of the value that follows from measurements in five (listed by Devreese, arXiv:cond-mat/0004497) and was half of it in CuCl (whose measured phonon we took from memory), and holes, edges of d or f bands and compounds of Pb, Bi or Po weren't tested."}, "notes": ["Masses are in electron masses, at the polar phonons' energy from each band edge, and α is the Fröhlich coupling. The model leaves out short-range forces, which can trap a carrier whatever its α.", "Here k is in the reciprocal vectors of the cell that is given.", "The remaining notes are on the crystal's structure and ground state.", "r²SCAN puts Cu's and Ag's filled d levels too high, so such a compound's gap is typically 0.8 to 1.5 eV too narrow, and can close."], "values": {"electron_frohlich_coupling": 3.9, "electron_polaron_binding_meV": 188, "electron_polaron_mass_m_e": 4.3, "hole_frohlich_coupling": 4.42, "hole_polaron_binding_meV": 209, "hole_polaron_mass_m_e": null, "mean_longitudinal_polar_phonon_meV": 45}, "structure": {"cell": {"a": 7.035, "b": 5.896, "c": 9.346}, "sites": [["Ag", "4c", 0.2166, 0.25, 0.062], ["Ca", "4c", 0.4988, 0.25, 0.7651], ["V", "4c", 0.2417, 0.25, 0.3967], ["O", "4c", 0.0316, 0.25, 0.4844], ["O", "4c", 0.4191, 0.25, 0.5207], ["O", "8d", 0.2434, 0.509, 0.79]], "relaxed_in": "r²SCAN", "starting_structure": "a calculated one from the Materials Cloud three-dimensional crystals database, as copied in the data set Massive Atomic Diversity"}, "ground_state": {"method": "r²SCAN", "program": "dft", "energy_above_hull_meV_per_atom": 0, "magnetic_order": "none"}, "notes_on_the_results": {"notes": ["ε∞ is 4.09 and ε₀ is 11.6, and 1/ε∞ − 1/ε₀, as a mean over directions, is 0.157. The longitudinal polar modes that screen most lie between 13 and 113 meV. One mean stands for them only roughly.", "Electrons, at a point near k = (0, 0, 0.36): the conductivity mass is 1.6, and α uses ⟨√m⟩² = 1.7. Summed over the polar modes, α is 3.90, and with a mean phonon of 46 meV the length √(ħ/2mω) is 7.0 Å. The polaron is bound by 188 meV, and its mass is 4.3. By direction and band, the masses run from about 1.2 to 5.9 or more, so one mass stands for them only roughly.", "Holes, at a point near k = (0.35, 0, 0): the conductivity mass is 2.1, and α uses ⟨√m⟩² = 2.0. Summed over the polar modes, α is 4.42, and with a mean phonon of 44 meV the length √(ħ/2mω) is 6.5 Å. The polaron is bound by 209 meV, and its mass is 6.9. By direction and band, the masses run from about 1.2 to 5.3 or more, so one mass stands for them only roughly. The band is no ellipsoid, and by a rough estimate its warping could change the polaron's mass by a tenth to a fifth. By another interpolation of the bands, summed over the whole zone with any other valleys, the conductivity mass is about 1.9 instead, so the polaron's mass counts as no value.", "Each band within 0.12 eV of an edge is calculated out to 0.4 Å⁻¹ from it, and interpolated smoothly between the calculated directions. The conductivity mass is from the carriers' mean squared speed in those bands, by Boltzmann's weights. Their kT is set to two fifths of the phonons' energy, so that a parabolic band's current would be carried at that energy.", "For the coupling and the range of masses, a band is taken as a parabola in each direction, which understates α and the polaron's mass where it flattens further out. Where it doesn't reach the phonons' energy, the parabola is fitted where it comes nearest to that, and is rough. In the coupling, a split-off band counts by its Boltzmann factor at 300 K, or is left out if it's over 0.04 eV away and flat in some direction. A polaron's mass is the conductivity mass times the factor that Feynman's whole solution gives for the ellipsoid that best fits its band."]}, "run_times": {"this_property": ["r²SCAN DFPT Γ-point phonons, permittivity and Born charges with their ground state (28 atoms, 54 k-points, further k-points of its own for the field's response): 2.1 min on 16 vCPUs (AMD EPYC).", "r²SCAN single point with band energies, 2 runs (28 atoms, 24 k-points): 26 s (bands at 99 k-points) and 31 s (bands at 106 k-points) on 16 vCPUs (AMD EPYC).", "r²SCAN single point with band energies, 3 runs (28 atoms, 24 k-points): from 13 s (bands at 1 k-point) to 2.6 min (bands at 169 k-points) on 4 vCPUs, summing to 3.0 min.", "Together these used 61 vCPU-minutes."]}}